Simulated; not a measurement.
{"formula": "CaC2", "space_group": "Immm", "property": "electric field gradients and quadrupole couplings", "method": {"name": "r²SCAN", "program": "dft", "known_error": "In our tests on 74 crystals, 83 quadrupole couplings of various elements lay typically 10% from the measured ones, and within 25% four times in five, though small ones can be far off."}, "notes": ["The gradients are for atoms at rest. Vzz is the tensor's principal value of largest size. A coupling is the size of eQVzz/h, for the isotope's tabulated quadrupole moment Q (Stone, IAEA, INDC(NDS)-0833, 2021).", "The remaining notes are on the crystal's structure and ground state.", "The gap in r²SCAN is typically 20 to 30% too narrow, by our tests."], "structure": {"cell": {"a": 3.779, "b": 4.87, "c": 5.33}, "sites": [["Ca", "2a", 0, 0, 0], ["C", "4h", 0, 0.1282, 0.5]], "relaxed_in": "r²SCAN", "starting_structure": "a calculated one from the Materials Project"}, "values": {"sites": {"Ca": {"Vzz_1e21_V_per_m2": -1.38, "asymmetry": 0.59, "Vzz_axis": "along a", "isotope": "43Ca", "quadrupole_coupling_size_MHz": 1.36, "highest_NQR_line_MHz": 0.281}, "C": {"Vzz_1e21_V_per_m2": -6.72, "asymmetry": 0.02}}}, "ground_state": {"method": "r²SCAN", "program": "dft", "energy_above_hull_meV_per_atom": 97, "magnetic_order": "none"}, "notes_on_the_results": {"notes": ["The remaining notes are on the crystal's structure and ground state.", "Another structure of this formula, one from the Materials Project in space group C2/c, lies 7 meV per atom below the crystal."]}, "run_times": {"this_property": ["r²SCAN single point with electric field gradients (3 atoms, 768 k-points): 3 s on 4 vCPUs (AMD EPYC)."]}}